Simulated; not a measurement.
{"title": "Si₃H₈(g) → Si₃H₇* + H*, at the two atoms of one dimer (bare Si and bare Si) on Si(001)-2×1", "sort": "dissociative adsorption", "process": "epitaxy on Si from the vapour, or its doping, pretreatment or contamination", "equation": "Si₃H₈(g) → Si₃H₇* + H*", "surface": "Si(001)-2×1: rows of dimers, eight to a cell. It is clean. The site is the two atoms of one dimer (Si and Si), which are bare. In the equation, * marks a group on the surface.", "molecules": ["trisilane"], "series": [{"series": "dissociative adsorption, as the reaction changes (crystal: Si; face: (001)-2×1; cover of the other sites: none; at the two atoms of one dimer (bare Si and bare Si))", "what_changes": "the reaction", "here": "Si₃H₈(g) → Si₃H₇* + H*"}, {"series": "dissociative adsorption, as the crystal changes (reaction: Si₃H₈(g) → Si₃H₇* + H*; face: (001)-2×1; cover of the other sites: none; site: the two atoms of one dimer)", "what_changes": "the crystal", "here": "Si, at the two atoms of one dimer (bare Si and bare Si)"}, {"series": "dissociative adsorption, as the face changes (reaction: Si₃H₈(g) → Si₃H₇* + H*; crystal: Si; cover of the other sites: none)", "what_changes": "the face", "here": "(001)-2×1, at the two atoms of one dimer (bare Si and bare Si)"}, {"series": "dissociative adsorption, as the cover of the other sites changes (reaction: Si₃H₈(g) → Si₃H₇* + H*; crystal: Si; face: (001)-2×1; at the two atoms of one dimer (bare Si and bare Si))", "what_changes": "the cover of the other sites", "here": "none"}, {"series": "dissociative adsorption, as the site changes (reaction: Si₃H₈(g) → Si₃H₇* + H*; crystal: Si; face: (001)-2×1; cover of the other sites: none)", "what_changes": "the site", "here": "at the two atoms of one dimer (bare Si and bare Si)"}], "method": {"slab": "The slab has 7 atomic layers, and was built at the bulk's r²SCAN+rVV10 lattice constants. Its lowest two layers are held, as is the underside's ending of H. The top's reconstruction and cover were chosen, and weren't tested against others. For this record DFT relaxed all but the 64 held atoms of the slab's 144 (Si₁₁₂H₃₂), in a periodic cell of 15.37 by 15.37 Å at 90° (2.36 nm²) that is 27.5 Å high.", "dft": "Plane-wave PAW DFT in our DFT code, with a cutoff of 510 eV (around which the plane waves fade out), the single k-point (0.25, 0.25), Gaussian smearing of 0.02 eV and a dipole correction. Each gas is one molecule in a box, at the same cutoff. Structures were converged on r²SCAN+rVV10's own forces, to 0.03 eV/Å unless a doubt says otherwise, by our optimiser, in which a learned potential only chooses the next point. Each energy is then a single point with a search for lower electronic states, magnetic ones included. The values in HSE06-D3(BJ), rev-vdW-DF2 and RPBE are such single points on r²SCAN+rVV10's structures, and not those methods' own minima or saddles. RPBE has no dispersion term, so can put a state that dispersion binds, as it does a large adsorbed molecule, far too high.", "search": "Paths were searched with the potential PET-MAD (PET-MAD-S 1.6, learned from r²SCAN without spin), with D3(BJ) added. From 2 choices of reacting atoms it relaxed 224 poses with the bonds half made, tried to climb from 38 of them to saddles, and drove the bonds from 20 other starts, and found 12 paths, repeats included. Some of those tries were on this slab with its other bare atoms of group IV capped by H, since the potential can let them catch the fragments. A saddle from there was only a first guess on the bare slab. 3 of the lowest paths were then tried in DFT. The record gives one that runs downhill from the gas if there is one, and otherwise the lowest, preferring those without side reactions. Each saddle has a negative curvature in DFT, and was followed down on both sides. A lower path, or another reaction altogether, may exist. Any barrier between the gas and the path's start wasn't searched for in DFT.", "zero_point_terms": "They are harmonic, from the vibrations of 17 atoms at and around the reacting bonds, with all the others held. Each is for r²SCAN+rVV10's own states, and needn't suit a method whose value is between others. ", "warnings": "The optimiser's points go through the program's interface for dynamics, which can warn of a trajectory's energy whenever the search jumps to an unrelated structure. A real change of electronic state at a given structure shows against its single point, and is then listed as a doubt."}, "known_errors": ["This sort of step missed our check against measurements. Against 3 measured activation energies of hydrides' and HCl's sticking on Si(001) and Ge(001), with zero-point terms added and the lowest of our mechanisms for each, r²SCAN+rVV10 was off by 0.33 eV on average (98% of their mean size), and too low in each. On the same structures the error was 0.26 eV (77%) in HSE06-D3(BJ), 0.21 eV (62%) in rev-vdW-DF2, 0.19 eV (57%) in RPBE. An apparent activation energy of sticking is only a rough measure of the saddle's energy from the gas.", "In 94 random steps of this kind, a second search with two to four times the tries found a path more than 0.1 eV lower, or one with no barrier, in 6, where barriers averaged 1.0 eV. Six slower ones hadn't ended, and neither search can find a mechanism that wasn't among its routes.", "On our structures, mostly of non-metals, VASP's single points repeated 133 of r²SCAN+rVV10's barriers to 0.008 eV on average (1% of their mean size), and 159 reaction energies to 0.012 eV (1%). A finer k-mesh moved such values by under 0.01 eV on average (under 1%), and by 0.17 eV at most.", "Energies are electronic ones, extrapolated to no smearing, with no zero-point, thermal or entropy terms and no spin–orbit coupling. They hold for this slab and coverage, and the slab's size wasn't varied for this case."], "doubts": ["Some of these results are doubtful; see the notes after them."], "reacting_bonds": {"site_and_mechanism": "Si₃H₇ goes to a surface Si atom and H to the other", "bonds_to_form": ["Si146–Si11", "H147–Si12"], "bonds_to_break": ["Si146–H147"]}, "outcome": "One saddle was found on the path.", "values": [{"quantity": "barrier"}, {"quantity": "saddle's energy from the gas"}, {"quantity": "reverse barrier"}, {"quantity": "largest rise"}, {"quantity": "adsorption energy", "definition": "The energy of the adsorbed complex less that of the reactants apart. It's negative where the gas binds, before it reacts. Only places near the reacting sites were searched.", "eV": {"r²SCAN+rVV10": -0.78, "HSE06-D3(BJ)": -1.05, "rev-vdW-DF2": -0.78, "RPBE": 0.19}, "agreement": "The slab's 3 methods with dispersion agree on the sign, and span 0.27 eV, or 35% of r²SCAN+rVV10's value. RPBE, without dispersion, has the opposite sign to r²SCAN+rVV10.", "zero_point_term_to_add_eV": {"r²SCAN+rVV10": 0.0}}, {"quantity": "reaction energy", "definition": "The energy of the path's end less that of the reactants apart. It's negative where the step releases energy. The product is the minimum in which this path ends, and may not be the lowest.", "eV": {"r²SCAN+rVV10": -2.69, "HSE06-D3(BJ)": -2.86, "rev-vdW-DF2": -2.45, "RPBE": -1.66}, "agreement": "The slab's 3 methods with dispersion agree on the sign, and span 0.41 eV, or 15% of r²SCAN+rVV10's value. RPBE, without dispersion, has the same sign as r²SCAN+rVV10.", "zero_point_term_to_add_eV": {"r²SCAN+rVV10": 0.04}}], "notes": ["HSE06-D3(BJ)'s values are less sure, since the program warned of the surface before the step, the saddle, the path's end and the adsorbed complex (dispersion reference change)."], "states": {"about": "All of these are r²SCAN+rVV10's, unless a key names another method. An atom's number is its place in the cell, and a bonded neighbour is any atom within about 1.3 times the sum of the covalent radii, which at a saddle can be a mere contact. Energies count from the surface before the step, with any arriving gas far away. An imaginary wavenumber is from DFT's curvature along a direction that the optimiser's model gave, so its size is a lower limit. Stiff vibrations are the harmonic ones above 1300 cm⁻¹, of the atoms around the reacting bonds alone. Bader's charges are left out where their basins were doubtful, and on a slab with covalent bonds between like atoms, where their signs can mislead. Löwdin's are on another scale, and are too positive by the electrons that their orbitals miss, as their mean shows. A slab's gap and edges are those of the whole thin slab at its k-points, surface states and underside included, so they aren't the material's own. Those points omit Γ, so they can overstate even the slab's gap, and serve only to compare states. Where a molecule has no bound empty level, its LUMO is a state of its box. The dipole is the whole cell's, and is positive where its positive end is on top.", "in_order": [{"state": "the surface before the step", "is": "a minimum", "bonded_neighbours_Å": {"Si11": "Si12 2.34, Si23 2.39, Si27 2.39", "Si12": "Si24 2.33, Si28 2.33, Si11 2.34"}, "loewdin_charges_e": {"Si11": -0.12, "Si12": 0.24, "mean of all atoms": 0.04}, "gap_eV": {"r²SCAN+rVV10": 0.58, "HSE06-D3(BJ)": 0.96}, "band_edges_from_the_vacuum_eV": {"r²SCAN+rVV10": {"highest_filled": -5.34, "lowest_empty": -4.76}, "HSE06-D3(BJ)": {"highest_filled": -5.51, "lowest_empty": -4.55}}, "dipole_e_Å": -0.33}, {"state": "the arriving gas", "is": "a molecule of Si₃H₈", "lengths_Å": {"Si146–H147": 1.48}, "stiff_vibrations_per_cm": [2191, 2198, 2209, 2213, 2217, 2218, 2220, 2222], "bonded_neighbours_Å": {"Si146": "H147 1.48, H149 1.49, H148 1.49, Si145 2.34", "H147": "Si146 1.48"}, "loewdin_charges_e": {"Si146": 0.4, "H147": -0.06, "mean of all atoms": 0.05}, "homo_lumo_gap_eV": {"r²SCAN+rVV10": 6.35, "HSE06-D3(BJ)": 6.88}}, {"state": "the adsorbed complex", "is": "a minimum off the path, the lowest that was found with the gas whole, which may lie at another site", "energy_eV": -0.78, "lengths_Å": {"Si146–H147": 1.49, "H154–Si12": 1.78, "Si145–Si12": 3.34}, "stiff_vibrations_per_cm": [1870, 2201, 2202, 2204, 2213, 2216, 2227, 2228], "bonded_neighbours_Å": {"Si12": "H154 1.78, Si24 2.35, Si28 2.35, Si11 2.40", "Si145": "H155 1.49, H154 1.56, Si150 2.35, Si146 2.35", "Si146": "H148 1.48, H149 1.48, H147 1.49, Si145 2.35", "H147": "Si146 1.49", "H154": "Si145 1.56, Si12 1.78"}, "loewdin_charges_e": {"Si12": 0.25, "Si145": 0.33, "Si146": 0.4, "H147": -0.05, "H154": -0.11, "mean of all atoms": 0.04}, "gap_eV": {"r²SCAN+rVV10": 0.59, "HSE06-D3(BJ)": 0.97}, "dipole_e_Å": 0.05, "other_bonds_since_the_reactants": "Si12–H154 formed"}, {"state": "the path's start", "is": "a minimum", "energy_eV": -0.67, "lengths_Å": {"Si146–Si11": 3.53, "H147–Si12": 1.83, "Si146–H147": 1.57}, "other_bonds_since_the_reactants": "Si7–H155 formed"}, {"state": "the saddle", "is": "a saddle", "energy_eV": -0.6, "lengths_Å": {"Si146–Si11": 2.98, "H147–Si12": 1.63, "Si146–H147": 1.68}, "angles_deg": {"H147–Si146–Si11": 77, "Si146–H147–Si12": 118}, "imaginary_wavenumber_per_cm": 118, "stiff_vibrations_per_cm": [1621, 1635, 2133, 2144, 2188, 2215, 2229, 2239], "bonded_neighbours_Å": {"Si11": "Si23 2.36, Si27 2.39, Si12 2.39", "Si12": "H147 1.63, Si24 2.34, Si28 2.37, Si11 2.39, Si146 2.84", "Si146": "H148 1.48, H149 1.50, H147 1.68, Si145 2.34, Si12 2.84", "H147": "Si12 1.63, Si146 1.68"}, "loewdin_charges_e": {"Si11": -0.2, "Si12": 0.22, "Si146": 0.47, "H147": -0.05, "mean of all atoms": 0.04}, "gap_eV": {"r²SCAN+rVV10": 0.64, "HSE06-D3(BJ)": 1.02}, "dipole_e_Å": 0.07, "other_bonds_since_the_reactants": "Si7–H155 formed"}, {"state": "the path's end", "is": "a minimum", "energy_eV": -2.69, "lengths_Å": {"Si146–Si11": 2.34, "H147–Si12": 1.49, "Si146–H147": 4.05}, "stiff_vibrations_per_cm": [1756, 2152, 2170, 2187, 2190, 2193, 2239, 2254], "bonded_neighbours_Å": {"Si11": "Si146 2.34, Si23 2.36, Si27 2.37, Si12 2.41", "Si12": "H147 1.49, Si24 2.36, Si28 2.37, Si11 2.41", "Si146": "H149 1.49, H148 1.49, Si11 2.34, Si145 2.36", "H147": "Si12 1.49"}, "loewdin_charges_e": {"Si11": 0.03, "Si12": 0.15, "Si146": 0.27, "H147": -0.04, "mean of all atoms": 0.04}, "gap_eV": {"r²SCAN+rVV10": 0.64, "HSE06-D3(BJ)": 1.02}, "dipole_e_Å": 0.1, "other_bonds_since_the_reactants": "Si7–H155 formed"}]}, "structures": {"about": "Positions in Å of the reacting groups and the atoms that hold them, with the vacuum along +z. The slab is periodic in its plane, so two bonded atoms may be printed a cell apart. The minima and saddles are r²SCAN+rVV10's.", "the path's start": "Si7 8.59 3.90 14.69; Si11 8.26 7.62 15.24; Si12 10.58 7.64 14.67; Si23 7.80 5.87 13.70; Si24 11.42 5.70 13.67; Si27 7.77 9.48 13.83; Si28 11.42 9.69 13.86; Si145 9.00 4.64 17.58; Si146 10.57 6.38 17.60; H147 11.15 6.97 16.27; H148 10.05 7.59 18.27; H149 11.78 5.86 18.29; Si150 10.11 2.69 18.26; H151 10.08 1.63 17.23; H152 11.50 3.07 18.59; H153 9.44 2.17 19.48; H154 7.82 5.01 18.41; H155 8.10 4.30 16.30", "the saddle": "Si7 8.61 3.89 14.68; Si11 8.32 7.59 15.17; Si12 10.67 7.64 14.71; Si23 7.81 5.84 13.67; Si24 11.42 5.67 13.68; Si27 7.78 9.49 13.83; Si28 11.42 9.71 13.82; Si145 8.77 4.88 17.54; Si146 10.16 6.75 17.36; H147 11.20 7.44 16.23; H148 9.64 7.95 18.06; H149 11.43 6.32 18.02; Si150 9.87 3.03 18.46; H151 9.81 1.86 17.55; H152 11.27 3.42 18.76; H153 9.18 2.68 19.73; H154 7.53 5.33 18.25; H155 8.00 4.32 16.26", "the path's end": "Si7 8.65 3.85 14.70; Si11 8.46 7.63 14.96; Si12 10.87 7.66 14.97; Si23 7.83 5.78 13.65; Si24 11.41 5.69 13.79; Si27 7.78 9.57 13.78; Si28 11.40 9.65 13.81; Si145 7.76 4.88 17.55; Si146 7.38 7.13 16.97; H147 11.35 7.65 16.38; H148 5.91 7.30 16.80; H149 7.82 7.92 18.15; Si150 9.69 4.45 18.81; H151 10.11 3.03 18.67; H152 10.77 5.38 18.44; H153 9.27 4.71 20.21; H154 6.55 4.26 18.18; H155 7.80 3.99 16.25"}, "notes_on_the_results": {"doubts": ["Another proposed path, which might be lower, came to nothing in DFT. It reacted in another way first."]}, "run_times": ["relaxations with the learned potential PET-MAD and D3(BJ) (144 atoms): 34 s on 8 vCPUs (AMD EPYC).", "r²SCAN+rVV10 relaxation in our DFT code, with the learned potential PET-MAD choosing the steps, 5 runs (144 to 155 atoms): 44 to 264 s each on 16 vCPUs (AMD EPYC, AMD EPYC 9755).", "r²SCAN+rVV10 single point in our DFT code, with a search for lower electronic states, 8 runs (144 to 155 atoms): 110 to 536 s each on 16 vCPUs (AMD EPYC, Intel Xeon).", "search for the step's paths with the learned potential PET-MAD and D3(BJ), 2 runs (155 to 169 atoms): 4,103 to 4,674 s each on 16 vCPUs (AMD EPYC).", "r²SCAN+rVV10 relaxation of a molecule in our DFT code, with the learned potential PET-MAD choosing the steps (11 atoms): 22 s on 8 vCPUs (AMD EPYC).", "r²SCAN+rVV10 single point of a molecule in our DFT code, with a search for lower electronic states (11 atoms): 31 s on 8 vCPUs (AMD EPYC).", "r²SCAN+rVV10 search for saddles and their ends in our DFT code, with the learned potential PET-MAD choosing the steps (155 atoms): 1,826 s on 16 vCPUs (AMD EPYC).", "rev-vdW-DF2 single point of a molecule in our DFT code, with a search for lower electronic states (11 atoms): 13 s on 8 vCPUs (AMD EPYC).", "RPBE single point of a molecule in our DFT code, with a search for lower electronic states (11 atoms): 8 s on 8 vCPUs (AMD EPYC).", "HSE06-D3(BJ) single point of a molecule in our DFT code, with a search for lower electronic states (11 atoms): 28 s on 8 vCPUs (AMD EPYC).", "rev-vdW-DF2 single point in our DFT code, with a search for lower electronic states (144 atoms): 59 s on 16 vCPUs (AMD EPYC).", "RPBE single point in our DFT code, with a search for lower electronic states (144 atoms): 51 s on 16 vCPUs (AMD EPYC).", "HSE06-D3(BJ) single point in our DFT code, with a search for lower electronic states (144 atoms): 22 s on one H200.", "rev-vdW-DF2 single points on 3 structures in our DFT code, with a search for lower electronic states (155 atoms): 234 s on 16 vCPUs (AMD EPYC).", "RPBE single points on 3 structures in our DFT code, with a search for lower electronic states (155 atoms): 180 s on 16 vCPUs (AMD EPYC).", "HSE06-D3(BJ) single points on 3 structures in our DFT code, with a search for lower electronic states (155 atoms): 3,100 s on 16 vCPUs (Intel Xeon 6975P-C).", "r²SCAN+rVV10 force constants by finite differences in our DFT code, 4 runs (144 to 155 atoms): 368 to 2,271 s each on 16 vCPUs (AMD EPYC, Intel Xeon).", "r²SCAN+rVV10 force constants by finite differences in our DFT code (11 atoms): 328 s on 8 vCPUs (AMD EPYC)."]}